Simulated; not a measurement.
{"title": "HF breaking the Hf–O back bond of (*O)₂HfF₂, on α-cristobalite SiO₂(101) with 4.9 single silanols per nm² (after 1 HF)", "sort": "cleavage of a back bond", "process": "chemical etching, by neutral molecules or atoms in a vacuum, with no ions, light or solvent", "equation": "(*O)₂HfF₂ + HF(g) → (*O)HfF₃ + *OH", "notation": "A star marks an atom that is bound to the rest of the solid, a dot a dangling bond, and (g) one molecule or atom in the gas.", "surface": "α-cristobalite SiO₂(101) with 4.9 single silanols per nm². Hf took the place of the reacting Si atom. On the reacting Hf atom, F took the place of OH. The surface had already been through (*O)₃HfF + HF(g) → (*O)₂HfF₂···*OH. Each earlier step gave the lowest such product that a search found, whatever its barrier. The reacting atom also has a dative bond to *OH, which the step's equation leaves out.", "molecules": ["HF, hydrogen fluoride"], "series": [{"series": "A molecule breaks one of a surface atom's bonds (the proton's relay: none; the surface: α-cristobalite SiO₂(101) with 4.9 single silanols per nm²; the site: 1; the bond: to *O (a back bond); the atom's end groups: F₂; the atom's bonds to the solid: 2; the earlier steps: 1 × HF; the reacting element: Hf)", "what_changes": "the etchant", "here": "HF"}, {"series": "A molecule breaks one of a surface atom's bonds (the etchant: HF; the surface: α-cristobalite SiO₂(101) with 4.9 single silanols per nm²; the site: 1; the bond: to *O (a back bond); the atom's end groups: F₂; the atom's bonds to the solid: 2; the earlier steps: 1 × HF; the reacting element: Hf)", "what_changes": "the proton's relay", "here": "none"}, {"series": "A molecule breaks one of a surface atom's bonds (the etchant: HF; the proton's relay: none; the surface: α-cristobalite SiO₂(101) with 4.9 single silanols per nm²; the site: 1; the bond: to *O (a back bond); the atom's end groups: F₂; the atom's bonds to the solid: 2; the earlier steps: 1 × HF)", "what_changes": "the reacting element", "here": "Hf"}, {"series": "A molecule breaks one of a surface atom's bonds (the etchant: HF; the proton's relay: none; the surface: α-cristobalite SiO₂(101) with 4.9 single silanols per nm²; the site: 1; the atom's end groups at first: F; the reacting element: Hf; the kind of bond: one to the solid; the earlier steps' gas: HF)", "what_changes": "the number of earlier steps on that atom", "here": "1, (*O)₂HfF₂, bond to *O (a back bond)"}], "method": {"slab": "The slab was cut from the bulk crystal, with two sheets of tetrahedra. Its lowest layers are held at the bulk's places, and their cut bonds are capped with H. Its top was annealed with the learned potential PET-MAD-S 1.6, and r²SCAN+rVV10 then chose among several forms. For this record DFT relaxed all but the 40 held atoms of the slab's 113 (HfSi₃₁H₁₆O₆₃F₂), in a periodic cell of 12.86 by 12.86 Å at 99° (1.63 nm²) that is 25 Å high. The cell's sides and the held atoms' places were set beforehand, with our DFT code, another plane-wave PAW code.", "dft": "Plane-wave PAW DFT in VASP 6.6.1, with a cutoff of 500 eV, the Γ point alone, Gaussian smearing of 0.01 eV and a dipole correction. Each gas is one molecule in a box, at the same cutoff. The PAW datasets are VASP's F_GW_new, H_GW, Hf_sv_GW, O_GW_new and Si, whose projectors are applied in real space on slabs. Structures were converged on r²SCAN+rVV10's own forces, to 0.03 eV/Å unless a doubt says otherwise, by our optimiser, in which a learned potential only chooses the next point. Each energy is then a single point from a fresh start, with its total moment held at a whole number. Where a closed shell on a slab had orbitals that polarise easily, or a narrow gap, a start with opposed moments was tried too, and a triplet if that won, if the gap was narrow or, in r²SCAN+rVV10, if one atom had filled and empty levels close together. A molecule with a small gap was tried at other total moments. Other methods began from r²SCAN+rVV10's moments, and on a slab kept an open shell's total. The lowest state is given, and that search can miss a lower one. The values in HSE06-D3(BJ), rev-vdW-DF2 and RPBE are such single points on r²SCAN+rVV10's structures, and not those methods' own minima or saddles. RPBE has no dispersion term, so can put a state that dispersion binds, as it does a large adsorbed molecule, far too high. Short launches in RPBE start each run, seed its spins, and print the charges of r²SCAN+rVV10's orbitals, which they then hold still. Their energies and forces, of which VASP can warn, aren't used. HSE06's exact exchange is on VASP's coarser grid (PRECFOCK = Fast), which by an estimate puts about 1% of such cases off by 0.02 to 0.05 eV, or over 10% of a small value.", "search": "Paths were searched with the potential PET-MAD (PET-MAD-S 1.6, learned from r²SCAN without spin), with D3(BJ) added. From 2 choices of reacting atoms it relaxed 168 poses with the bonds half made, tried to climb from 22 of them to saddles, and drove the bonds from 42 other starts, and found 57 paths, repeats included. 8 of the lowest paths were then tried in DFT. The record gives one that runs downhill from the gas if there is one, and otherwise the lowest, preferring those without side reactions. Each saddle has a negative curvature in DFT, and was followed down on both sides. A lower path, or another reaction altogether, may exist. Any barrier between the gas and the path's start wasn't searched for in DFT. Beside those counts, a second search from 34 new starts, with another learned potential, offered DFT two further paths. The path that is given came from it. The lowest product was also sought by a second search, from new starts.", "zero_point_terms": "They are harmonic, from the vibrations of 10 atoms at and around the reacting bonds, with all the others held. DFT's are from central differences of 0.03 Å, which soften the turning of an X–H, so that a free H₂'s or HF's reads up to about 200i cm⁻¹. "}, "known_errors": ["Where 17 saddles from the same search were set against experiments, mostly for small molecules on silicon and metals, r²SCAN+rVV10's energy from the gas was off by 0.38 eV on average (70% of their mean size), and too low in 16. Against seven measured activation energies of eliminations from silanes, halodisilanes and germanes in the gas, r²SCAN+rVV10 with zero-point terms was off by 0.18 eV on average (8%), and missed our mark on the changes between like reactions (0.28 eV off, or about 100% of their mean size). On those molecules ωB97M-V (7%) and CCSD(T) (5%) met our marks. The highest step of one atom's removal didn't predict the measured activation energies of eight whole etches of Si and SiO₂, and missed our mark. Three of those, all by halogens or their atoms, had a stage for which no path to a stable product was found, and the other five were off by 0.8 eV on average (about 80%). These checks, and any counts of repeated searches, are from calculations in our DFT code, another code. The quickest 26 of 28 steps that were searched afresh in both codes had the same sort of outcome, though in one a search found only a part of the path. Their r²SCAN+rVV10 barriers and other energies differed by a mean 0.018 eV (under 2%), and by at most 0.05 eV but for two reaction energies (0.13 and 0.28 eV), whose searches probably found different products. The other 2 weren't compared.", "In a random 44 steps with a whole barrier, a harder search from another seed moved that by a mean 0.04 eV (3%), and lowered no highest saddle by over 0.05 eV, but in two it found only a barrier 0.3 or 0.5 eV (5 or 48%) higher. Of eight with a partial or stray path, it lowered one by 1.05 eV (75% of those barriers' mean). Of 11 with no barrier, it gave a saddle in one. ", "Energies are electronic ones, extrapolated to no smearing, with no zero-point, thermal or entropy terms and no spin–orbit coupling. They hold for this slab and coverage, and the slab's size wasn't varied for this case.", "A surface that earlier steps prepared may not be in its lowest form. "], "doubts": ["Some of these results are doubtful; see the notes after them."], "reacting_bonds": {"mechanism_searched": "The reacting Hf atom gains F, and the O atom from which it parts gains H.", "site_and_mechanism": "directly", "bonds_to_form": ["Hf81–F114", "O85–H115"], "bonds_to_break": ["F114–H115", "Hf81–O85"]}, "outcome": "One saddle was found on the path. Its path passes a lower adduct in which the bond stays as a dative one (intermediate 1, 0.11 eV below the product in r²SCAN+rVV10), and like steps that are written as additions stop at that adduct.", "values": [{"quantity": "barrier, for a part of the step", "definition": "The energy of the saddle less that of the adsorbed complex. The path itself starts 0.19 eV above the latter, and no barrier between those two was calculated.", "eV": {"r²SCAN+rVV10": 0.24, "HSE06-D3(BJ)": 0.22, "rev-vdW-DF2": 0.22, "RPBE": 0.1}, "agreement": "The slab's 3 methods with dispersion span 0.02 eV, or 8% of r²SCAN+rVV10's value.", "zero_point_term_to_add_eV": {"r²SCAN+rVV10": -0.07}}, {"quantity": "saddle's energy from the gas, for a part of the step", "definition": "The energy of the saddle less that of the reactants apart. It's negative where the saddle lies below the gas's level.", "eV": {"r²SCAN+rVV10": -0.54, "HSE06-D3(BJ)": -0.36, "rev-vdW-DF2": -0.42, "RPBE": -0.06}, "agreement": "The slab's 3 methods with dispersion agree on the sign, and span 0.18 eV, or 33% of r²SCAN+rVV10's value. RPBE, without dispersion, has the same sign as r²SCAN+rVV10.", "zero_point_term_to_add_eV": {"r²SCAN+rVV10": 0.01}}, {"quantity": "reverse barrier, for a part of the step", "definition": "The energy of the saddle less that of intermediate 1.", "eV": {"r²SCAN+rVV10": 0.29, "HSE06-D3(BJ)": 0.31, "rev-vdW-DF2": 0.25, "RPBE": 0.31}, "agreement": "The slab's 3 methods with dispersion span 0.06 eV, or 21% of r²SCAN+rVV10's value.", "zero_point_term_to_add_eV": {"r²SCAN+rVV10": -0.09}}, {"quantity": "largest rise, for a part of the step", "definition": "Each method's own largest rise from one state to a later one, between the reactants and the products, among the states that it calculated. In r²SCAN+rVV10 it's from the adsorbed complex to the saddle.", "eV": {"r²SCAN+rVV10": 0.24, "HSE06-D3(BJ)": 0.23, "rev-vdW-DF2": 0.22, "RPBE": 0.25}, "agreement": "The slab's 3 methods with dispersion span 0.02 eV, or 8% of r²SCAN+rVV10's value.", "zero_point_term_to_add_eV": {"r²SCAN+rVV10": -0.07}}, {"quantity": "adsorption energy", "definition": "The energy of the adsorbed complex less that of the reactants apart. It's negative where the gas binds, before it reacts. Only places near the reacting sites were searched.", "eV": {"r²SCAN+rVV10": -0.78, "HSE06-D3(BJ)": -0.58, "rev-vdW-DF2": -0.64, "RPBE": -0.16}, "agreement": "The slab's 3 methods with dispersion agree on the sign, and span 0.20 eV, or 26% of r²SCAN+rVV10's value. RPBE, without dispersion, has the same sign as r²SCAN+rVV10.", "zero_point_term_to_add_eV": {"r²SCAN+rVV10": 0.08}}, {"quantity": "reaction energy", "definition": "The energy of the path's end less that of the reactants apart. It's negative where the step releases energy. The product is the minimum in which this path ends, and may not be the lowest.", "eV": {"r²SCAN+rVV10": -0.65, "HSE06-D3(BJ)": -0.44, "rev-vdW-DF2": -0.49, "RPBE": -0.12}, "agreement": "The slab's 3 methods with dispersion agree on the sign, and span 0.21 eV, or 32% of r²SCAN+rVV10's value. RPBE, without dispersion, has the same sign as r²SCAN+rVV10.", "zero_point_term_to_add_eV": {"r²SCAN+rVV10": 0.1}}, {"quantity": "reaction energy to the lowest product found", "definition": "The same equation's energy, to the lowest product of a separate search over sites and conformers, which a learned potential proposed and DFT relaxed. No path to that product was calculated. This case's series take this value. Its route or site: directly. In it Hf81 is bonded to F112, F114, F111, O78, O98 and O105; O85 is bonded to H115 and Si61; F114 is bonded to Hf81; H115 is bonded to O85. The lowest product also has Hf81–O98 and Hf81–O105 formed, and O57–Hf81 parted, which its energy includes.", "eV": {"r²SCAN+rVV10": -0.71, "HSE06-D3(BJ)": -0.54, "rev-vdW-DF2": -0.61, "RPBE": -0.47}, "agreement": "The slab's 3 methods with dispersion agree on the sign, and span 0.17 eV, or 24% of r²SCAN+rVV10's value. RPBE, without dispersion, has the same sign as r²SCAN+rVV10."}], "notes": ["Where two minima follow each other on the path, the saddle between them wasn't located. They can differ in conformation or in bonding.", "No rate is given, since the barrier or the vibrations that were calculated don't support one."], "states": {"about": "All of these are r²SCAN+rVV10's, unless a key names another method. An atom's number is its place in the cell, and a bonded neighbour is any atom within about 1.3 times the sum of the covalent radii, which at a saddle can be a mere contact. Energies count from the surface before the step, with any arriving gas far away. An imaginary wavenumber is from DFT's curvature along a direction that the optimiser's model gave, so its size is roughly a lower limit. Stiff vibrations are the harmonic ones above 1300 cm⁻¹, of the atoms around the reacting bonds alone. A slab's gap and edges are those of the whole thin slab at its k-points, surface states and underside included, so they aren't the material's own. Where a molecule has no bound empty level, its LUMO is a state of its box. The dipole is the whole cell's, and is positive where its positive end is on top. Bader's charges are from VASP's smooth valence density, in basins that critic2 found, and in tests lay up to 0.23 e from those of our DFT code (about 6% of Si's, and 10% of H's). ", "in_order": [{"state": "the surface before the step", "is": "a minimum", "lengths_Å": {"Hf81–O85": 1.94}, "stiff_vibrations_per_cm": [3673], "bonded_neighbours_Å": {"Hf81": "F111 1.90, F112 1.95, O78 1.93, O85 1.94, O57 2.34", "O85": "Si61 1.60, Hf81 1.94"}, "bader_charges_e": {"Hf81": 2.7, "O85": -1.45}, "gap_eV": {"r²SCAN+rVV10": 6.49, "HSE06-D3(BJ)": 7.62}, "band_edges_from_the_vacuum_eV": {"r²SCAN+rVV10": {"highest_filled": -8.31, "lowest_empty": -1.82}, "HSE06-D3(BJ)": {"highest_filled": -9.23, "lowest_empty": -1.62}}, "dipole_e_Å": -0.37, "angles_deg": {"Hf81–O85–Si61": 154}}, {"state": "the arriving gas", "is": "a molecule of HF", "lengths_Å": {"F114–H115": 0.92}, "stiff_vibrations_per_cm": [4055], "bonded_neighbours_Å": {"F114": "H115 0.92", "H115": "F114 0.92"}, "bader_charges_e": {"F114": -0.77, "H115": 0.77}, "homo_lumo_gap_eV": {"r²SCAN+rVV10": 9.72, "HSE06-D3(BJ)": 10.73}}, {"state": "the adsorbed complex", "is": "a minimum off the path, the lowest that was found with the gas whole, which may lie at another site", "energy_eV": -0.78, "lengths_Å": {"F114–H115": 1.0, "F114–Hf81": 2.22, "H115–O77": 1.43}, "stiff_vibrations_per_cm": [2538, 3620], "bonded_neighbours_Å": {"O77": "Si53 1.65, Si83 1.67", "Hf81": "F111 1.90, F112 2.00, F114 2.22, O78 1.95, O85 1.97, O57 2.39", "F114": "H115 1.00, Hf81 2.22", "H115": "F114 1.00"}, "bader_charges_e": {"O77": -1.6, "Hf81": 2.73, "F114": -0.79, "H115": 0.76, "sum over the atoms from the gas": -0.03}, "gap_eV": {"r²SCAN+rVV10": 6.58, "HSE06-D3(BJ)": 7.72}, "dipole_e_Å": -0.56}, {"state": "the path's start", "is": "a minimum", "energy_eV": -0.59, "lengths_Å": {"Hf81–F114": 2.36, "O85–H115": 1.81, "F114–H115": 0.95, "Hf81–O85": 2.01}}, {"state": "the saddle", "is": "a saddle", "energy_eV": -0.54, "lengths_Å": {"Hf81–F114": 2.19, "O85–H115": 1.28, "F114–H115": 1.11, "Hf81–O85": 2.11}, "angles_deg": {"H115–F114–Hf81": 77, "O85–Hf81–F114": 63, "F114–H115–O85": 143, "Hf81–O85–H115": 77}, "imaginary_wavenumber_per_cm": 345, "stiff_vibrations_per_cm": [1839, 3683], "bonded_neighbours_Å": {"Hf81": "F111 1.90, F112 1.94, F114 2.19, O78 1.94, O85 2.11, O57 2.34", "O85": "Si61 1.62, Hf81 2.11", "F114": "H115 1.11, Hf81 2.19", "H115": "F114 1.11"}, "bader_charges_e": {"Hf81": 2.74, "O85": -1.47, "F114": -0.75, "H115": 0.7, "sum over the atoms from the gas": -0.05}, "gap_eV": {"r²SCAN+rVV10": 6.57, "HSE06-D3(BJ)": 7.73}, "dipole_e_Å": -0.41}, {"state": "intermediate 1", "is": "a minimum", "energy_eV": -0.83, "lengths_Å": {"Hf81–F114": 1.97, "O85–H115": 0.98, "F114–H115": 1.78, "Hf81–O85": 2.27}, "stiff_vibrations_per_cm": [3455, 3717], "bonded_neighbours_Å": {"Hf81": "F111 1.91, F112 1.95, F114 1.97, O78 1.99, O85 2.27, O57 2.34", "O85": "H115 0.98, Si61 1.67, Hf81 2.27", "F114": "Hf81 1.97", "H115": "O85 0.98"}, "bader_charges_e": {"Hf81": 2.75, "O85": -1.44, "F114": -0.73, "H115": 0.67, "sum over the atoms from the gas": -0.06}, "gap_eV": {"r²SCAN+rVV10": 6.59, "HSE06-D3(BJ)": 7.76}, "dipole_e_Å": -0.51}, {"state": "the path's end", "is": "a minimum", "energy_eV": -0.65, "lengths_Å": {"Hf81–F114": 1.93, "O85–H115": 0.97, "F114–H115": 1.8, "Hf81–O85": 3.05}, "stiff_vibrations_per_cm": [3628, 3673], "bonded_neighbours_Å": {"Hf81": "F111 1.92, F114 1.93, F112 1.95, O78 1.97, O98 2.44, O57 2.50", "O85": "H115 0.97, Si61 1.62", "F114": "Hf81 1.93", "H115": "O85 0.97"}, "bader_charges_e": {"Hf81": 2.74, "O85": -1.49, "F114": -0.7, "H115": 0.69, "sum over the atoms from the gas": -0.01}, "gap_eV": {"r²SCAN+rVV10": 6.33, "HSE06-D3(BJ)": 7.57}, "dipole_e_Å": -0.3, "other_bonds_since_the_reactants": "Hf81–O98 formed"}]}, "structures": {"about": "Positions in Å of the reacting groups and the atoms that hold them, with the vacuum along +z. The minima and saddles are r²SCAN+rVV10's. The slab is periodic in its plane, so two bonded atoms may be printed a cell apart.", "the path's start": "O57 5.36 11.31 11.55; Si61 7.44 14.16 11.85; O78 3.52 13.19 12.46; Hf81 4.91 12.42 13.57; O85 6.48 13.51 12.96; O98 1.41 11.32 13.81; F111 4.33 13.23 15.19; F112 4.55 10.54 13.98; F114 6.88 11.85 14.73; H115 7.32 12.51 14.21", "the saddle": "O57 5.36 11.27 11.61; Si61 7.46 14.16 11.84; O78 3.57 13.17 12.44; Hf81 4.87 12.35 13.63; O85 6.50 13.51 12.97; O98 1.42 11.32 13.79; F111 4.18 13.20 15.18; F112 4.42 10.50 14.04; F114 6.79 11.98 14.60; H115 7.03 12.78 13.88", "the path's end": "O57 5.17 11.08 11.83; Si61 7.48 14.15 11.82; O78 3.49 13.08 12.45; Hf81 4.03 11.87 13.91; O85 6.38 13.48 12.80; O98 1.69 11.27 13.63; F111 3.11 12.84 15.29; F112 3.89 9.97 14.32; F114 5.74 12.06 14.78; H115 6.66 13.11 13.65"}, "notes_on_the_results": {"doubts": ["Hf81–O85 parted between intermediate 1 and the path's end, where no saddle was located, so the saddles given are those of other parts of the step."]}, "run_times": ["r²SCAN+rVV10 relaxation in VASP, with the learned potential PET-MAD choosing the steps (111 atoms): 1,388 s on 16 vCPUs (AMD EPYC).", "r²SCAN+rVV10 single point in VASP, after a rough start in RPBE, 18 runs (111 to 115 atoms): 226 to 433 s each on 32 vCPUs (AMD EPYC, Intel Xeon).", "search for the lowest product with the learned potential PET-MAD and D3(BJ), 4 runs (113 to 115 atoms): 366 to 612 s each on 16 vCPUs (AMD EPYC, Intel Xeon).", "r²SCAN+rVV10 relaxation in VASP, with the learned potential PET-MAD choosing the steps, 13 runs (111 to 115 atoms): 326 to 956 s each on 32 vCPUs (AMD EPYC, Intel Xeon).", "r²SCAN+rVV10 relaxation of a molecule in VASP, with the learned potential PET-MAD choosing the steps (2 atoms): 112 s on 8 vCPUs (AMD EPYC).", "r²SCAN+rVV10 single point of a molecule in VASP, after a rough start in RPBE (2 atoms): 94 s on 8 vCPUs (AMD EPYC).", "relaxations with the learned potential PET-MAD and D3(BJ) (113 atoms): 554 s on 8 vCPUs (AMD EPYC).", "search for the step's paths with the learned potential PET-MAD and D3(BJ) (115 atoms): 7,065 s on 16 vCPUs (AMD EPYC).", "starts for a second search with the learned potential PET-MAD and D3(BJ) (115 atoms): 362 s on 8 vCPUs (AMD EPYC).", "searches for saddles and their ends with a learned potential, and not DFT (115 atoms): 105 s on one shared H100.", "single points on a second search's paths with the learned potential PET-MAD and D3(BJ) (115 atoms): 161 s on 4 vCPUs (AMD EPYC).", "r²SCAN+rVV10 search for saddles and their ends in VASP, with the learned potential PET-MAD choosing the steps (115 atoms): 24,647 s on 32 vCPUs (AMD EPYC).", "first guesses at the step's saddles with the learned potential PET-MAD and D3(BJ) (115 atoms): 303 s on 16 vCPUs (Intel Xeon).", "relaxations with a learned potential, and not DFT (115 atoms): 67 s on one shared H100.", "checks of the proposed structures with the learned potential PET-MAD and D3(BJ) (115 atoms): 29 s on 8 vCPUs (AMD EPYC).", "rev-vdW-DF2 single point in VASP, after a rough start in RPBE, 6 runs (113 to 115 atoms): 225 to 331 s each on 16 vCPUs (AMD EPYC, Intel Xeon).", "RPBE single point in VASP, after a rough start in RPBE, 6 runs (113 to 115 atoms): 147 to 277 s each on 16 vCPUs (AMD EPYC, Intel Xeon).", "HSE06-D3(BJ) single point in VASP, after a rough start in RPBE, 6 runs (113 to 115 atoms): 415 to 796 s each on 32 vCPUs (AMD EPYC, Intel Xeon).", "rev-vdW-DF2 single point of a molecule in VASP, after a rough start in RPBE (2 atoms): 34 s on 8 vCPUs (AMD EPYC).", "RPBE single point of a molecule in VASP, after a rough start in RPBE (2 atoms): 20 s on 8 vCPUs (AMD EPYC).", "HSE06-D3(BJ) single point of a molecule in VASP, after a rough start in RPBE (2 atoms): 30 s on 8 vCPUs (AMD EPYC).", "r²SCAN+rVV10 force constants by finite differences in VASP, 5 runs (113 to 115 atoms): 3,737 to 6,316 s each on 32 vCPUs (AMD EPYC, Intel Xeon).", "r²SCAN+rVV10 force constants by finite differences in VASP (2 atoms): 263 s on 8 vCPUs (AMD EPYC)."]}